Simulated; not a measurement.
{"formula": "Y2AuB2", "space_group": "Cmmm", "property": "optical response and colour of a metal", "method": {"name": "r²SCAN", "program": "dft", "known_error": "In our tests on 21 metals, its reflectance near 633 nm missed the measured one by 4 percentage points in the median, but by 19 to 28 in copper, TiN and AuAl₂, and in an earlier test by 38 in VN."}, "notes": ["The spectrum is that of independent particles, without local fields or spin–orbit coupling. The free electrons' damping isn't calculated, but taken as 0.1 eV. The transitions between bands are smeared by 0.1 eV, and their lifetimes, which would smooth peaks and dips, are left out.", "A reflectance is a flat surface's at normal incidence, and the colour is that of its mirror reflection in daylight. They and ε are means over polarisations. The film is free-standing and has that mean ε, and the sunlight is AM1.5G. The sphere is far smaller than the wavelength, and a value for a range is a mean over photon energy. The dip is the lowest clear local minimum from 390 to 750 nm, and its place is only rough.", "r²SCAN puts the filled d bands of Au too high, so any transitions from them begin too low, in a true metal by some tenths of an eV. These are the figures of the magnetic order that is given, and can change much with that order. The plasma energy and colour can be far off if the moments are false.", "The lowest plasmon is taken as the first energy at which ε₁ rises through zero with an ε₂ under 2, or under 5 if that zero is sharp. The strongest peak of energy loss can lie far higher. Over 8 eV ε₁ often grazes zero, so the plasmon can be many eV wide, and another zero could have counted. Its energy hasn't been tested against measurement."], "caution": "The crystal's structure or ground state is in some doubt; see the notes after the results.", "values": {"unscreened_plasma_energy_of_free_electrons_eV": 5.51, "least_unscreened_plasma_energy_over_polarisations_eV": 4.36, "polarisation_of_plasmon_and_onset": "along a", "lowest_plasmon_eV": 14.7, "interband_onset_eV": null, "reflectance_percent": {"450 nm": 38, "550 nm": 38, "633 nm": 48, "650 nm": 51}, "permittivity_at_633_nm": {"ε1": -3.6, "ε2": 7.0}, "dip_in_reflectance": {"wavelength_nm": 390, "reflectance_percent": 32}, "interband_ε2": {"0.5 eV": 43, "0.75 eV": 26, "1 eV": 18, "1.25 eV": 16, "1.5 eV": 10, "2 eV": 6.6, "3 eV": 7.2, "5 eV": 6.4}, "plasmonic_quality_−ε1/ε2_at_633_nm": 0.51, "colour_CIELAB": {"L*": 69, "a*": 5, "b*": 3, "C*": 6}, "sunlight_absorbed_by_an_opaque_piece_percent": 40, "daylight_through_a_10_nm_film_percent": 50, "width_of_hyperbolic_range_eV": 0.0, "absorption_of_a_small_sphere_in_water_um2_per_um3": {"400 to 700 nm": 26, "700 to 1350 nm": 7.8}, "mean_interband_ε2_from_800_to_2500_nm": 21}, "structure": {"cell": {"a": 3.206, "b": 14.534, "c": 3.616}, "sites": [["Y", "4i", 0, 0.1362, 0], ["Au", "2c", 0.5, 0, 0.5], ["B", "4j", 0, 0.2691, 0.5]], "relaxed_in": "r²SCAN", "starting_structure": "a calculated one from the Open Quantum Materials Database"}, "ground_state": {"method": "r²SCAN", "program": "dft", "energy_above_hull_meV_per_atom": 102, "magnetic_order": "ferromagnetic", "kind_of_order_is_decided_in_this_method": false}, "notes_on_the_results": {"notes": ["The free electrons' plasma energy is 5.51 eV (6.9 along a, 4.9 along b and 4.4 along c). The plasmon is given for light polarised along a, where the crystal conducts best. That polarisation's ε₁ first rises through zero at 2.94 eV, but with an ε₂ of 6.8 that is too damped to count as a plasmon. The lowest zero that is sharp, or has little loss, is the plasmon at 14.70 eV.", "Up to 8 eV, the mean ε₂ of the transitions between bands has a local peak of 10 at 3.8 eV. For light polarised along a, the ε₂ of the transitions between bands is already over 1 at 0.3 eV, the lowest energy that is looked at, so no onset is given. A clear window, in which it stays under 1 just above the plasmon, is looked for only where the plasmon lies under 5 eV.", "At 633 nm, by axis, ε is −8.2 + 9.2i along a, −0.67 + 5.9i along b and −1.9 + 5.8i along c. Depending on the polarisation, it reflects 64% along a, 36% along b and 42% along c, a contrast of 28 points.", "Between 0.5 and 5 eV, a small sphere of it in water absorbs with its most prominent peak at 1.92 eV, where its cross-section for each volume is 27 μm² per μm³ and ε is −2.5 + 6.1i for the polarisation that absorbs most. By 5 eV that cross-section has risen further, to 58. The sphere's plasmon needs ε₁ near −3.5 and a small ε₂.", "From 3.60 eV to 5.53 eV, ε₁ is negative for one polarisation and positive for another, and that is the widest of several such stretches. But to count as hyperbolic it has to be larger in size than ε₂ in both, and no such range is 0.05 eV wide. Within that stretch it comes nearest at 4.77 eV, where ε is −1.1 + 5.0i along a, 1.2 + 7.0i along b and 1.3 + 5.9i along c.", "The remaining notes are on the crystal's structure and ground state.", "The magnetic order is undecided, since the lowest states are too close to rank with confidence. DFT often gives a metal weak moments that the real one lacks, so this one's may not be real."]}, "run_times": {"this_property": ["r²SCAN single point with independent-particle optics (5 atoms, 1,050 k-points, 525-point k-mesh for the optics, 61 bands, k·p interpolation between the k-points, spin-polarised): 67 s on 4 vCPUs (AMD EPYC)."]}}